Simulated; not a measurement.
{"formula": "AlPO4", "space_group": "C2/c", "property": "Bader charges", "method": {"name": "r²SCAN, with Bader's analysis of the density", "program": "our DFT code", "known_error": "In our tests on over 100 crystals, our DFT code's and VASP's mean charges of an element differed by 0.01 e in the median, and by about 0.3 e at most, in perchlorates, where our DFT code's match a calculation with all the electrons."}, "notes": ["A Bader charge is not an oxidation state: in a salt it's usually smaller, and in an alloy it also counts how the atoms share the space.", "Our own script averages the atoms' charges, and gives any maximum of the density on a bond between two like atoms of a non-metal or metalloid to those atoms.", "The remaining notes are on the crystal's structure and ground state.", "A real form can lie above another if it is made at high pressure or temperature. DFT can also misrank two forms, as r²SCAN puts rutile above anatase, and hcp Co above bcc.", "The gap in r²SCAN is typically 20 to 30% too narrow, by our tests."], "caution": "The crystal's structure or ground state is in some doubt; see the notes after the results.", "values": {"mean_charges_e": {"Al": 2.61, "P": 3.95, "O": -1.64}, "mean_basin_volumes_Å3": {"Al": 3.5, "P": 2.7, "O": 18.4}}, "structure": {"cell": {"a": 13.803, "b": 12.787, "c": 18.654, "beta": 90.06}, "sites": [["Al", "8f", 0.1115, 0.0385, 0.3342], ["Al", "8f", 0.1163, 0.227, 0.0613], ["Al", "8f", 0.229, 0.0953, 0.5507], ["P", "8f", 0.1121, 0.2303, 0.438], ["P", "8f", 0.1163, 0.034, 0.1657], ["P", "8f", 0.2293, 0.097, 0.9456], ["O", "8f", 0.0054, 0.258, 0.4456], ["O", "8f", 0.0098, 0.0034, 0.1567], ["O", "8f", 0.1281, 0.162, 0.3717], ["O", "8f", 0.1347, 0.1411, 0.1321], ["O", "8f", 0.1433, 0.0399, 0.2447], ["O", "8f", 0.1447, 0.1721, 0.5055], ["O", "8f", 0.1551, 0.1679, 0.9823], ["O", "8f", 0.1693, 0.3312, 0.4291], ["O", "8f", 0.1788, 0.049, 0.6298], ["O", "8f", 0.1836, 0.0514, 0.8782], ["O", "8f", 0.1817, 0.3405, 0.0762], ["O", "8f", 0.239, 0.4903, 0.0035]], "relaxed_in": "r²SCAN", "starting_structure": "a measured one from the Crystallography Open Database"}, "ground_state": {"method": "r²SCAN", "program": "our DFT code", "energy_above_hull_meV_per_atom": 23, "magnetic_order": "none"}, "notes_on_the_results": {"notes": ["The basins leave out 42% of the cell, where the density is under 0.001 electrons per bohr³.", "The remaining notes are on the crystal's structure and ground state.", "The crystal lies 23 meV per atom above another structure of this formula, a measured one (COD 9010367) in space group P3_121."]}, "run_times": {"this_property": ["Our DFT code, r²SCAN single point with Bader charges (72 atoms, 30 k-points): 71 s on 16 vCPUs (Intel Xeon)."]}}